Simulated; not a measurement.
{"formula": "Y2ScIn3Te6", "space_group": "C2/m", "property": "relaxed structure and formation energy", "method": {"name": "r²SCAN+rVV10", "program": "our DFT code", "known_error": "On compounds with a large volume per atom in our tests, it missed measured formation enthalpies by 0.06 eV per atom and volumes by 1.7% on average. Its competing phases and elements may have used one too. Put on one zero, their energies agreed within 0.13 meV per atom in nine of ten, but about one magnetic run in fifty ended in another state."}, "notes": ["A learned potential took the relaxation's first steps, and DFT finished it. No distortion of lower symmetry was looked for, except any that an order of spins or orbitals brings, so the crystal may be unstable against one.", "The values with spin–orbit coupling rest on a further run, with no atom moved. All the others leave it out. In our tests on six compounds, our DFT code and VASP differed by 0.01 eV per atom on average in the coupling's effect on the formation energy.", "The hull is built from a list of measured and predicted phases of these elements, in the same method. Most of those were relaxed by a learned potential and then loosely by DFT, which in a few left the potential's cell as it was.", "In our tests the cohesive energies of 22 transition metals missed by 0.4 eV per atom on average, and a compound carries its elements' errors in proportion.", "A label such as In1 counts that element's sites, in the structure's order.", "Our list of phases has no other structure of this formula, so none was compared."], "caution": "Some of these results are doubtful; see the notes after them.", "structure": {"cell": {"a": 7.487, "b": 12.955, "c": 8.353, "beta": 107.35}, "sites": [["Y", "4g", 0, 0.334, 0], ["Sc", "2a", 0, 0, 0], ["In", "2d", 0, 0.5, 0.5], ["In", "4h", 0, 0.1706, 0.5], ["Te", "4i", 0.2483, 0, 0.7786], ["Te", "8j", 0.233, 0.1609, 0.2167]], "relaxed_in": "r²SCAN+rVV10", "before_relaxation": {"source": "a calculated one from the Alexandria database", "space_group": "C2/m", "cell": {"a": 7.546, "b": 13.063, "c": 8.445, "beta": 107.33}, "sites": [["Y", "4g", 0, 0.334, 0], ["Sc", "2a", 0, 0, 0], ["In", "2d", 0, 0.5, 0.5], ["In", "4h", 0, 0.171, 0.5], ["Te", "4i", 0.2487, 0, 0.7809], ["Te", "8j", 0.2323, 0.1609, 0.2149]]}}, "values": {"formation_energy_eV_per_atom": -1.088, "energy_above_hull_meV_per_atom": 24, "cohesive_energy_eV_per_atom": 4.08, "band_gap_eV": 0.0, "states_at_fermi_level_per_eV_per_atom": 0.05, "unenhanced_sommerfeld_coefficient_mJ_per_K2_per_mol_of_atoms": 0.11, "density_g_per_cm3": 5.72, "volume_Å3_per_atom": 32.22, "magnetic_order": "none", "formation_energy_with_spin_orbit_eV_per_atom": -1.077, "band_gap_with_spin_orbit_eV": 0.0, "states_at_fermi_level_with_spin_orbit_per_eV_per_atom": 0.06, "dimensions_of_bonding": 3, "is_polar": false, "nearest_neighbours_Å": {"Sc–Te": 2.96, "Y–Te": 3.07, "In–Te": 3.33}, "neighbours": {"Y": "6 Te (2 at 3.07, 2 at 3.08 and 2 at 3.09 Å) [YTe₆ octahedron]", "Sc": "6 Te (4 at 2.96 and 2 at 2.99 Å) [ScTe₆ octahedron]", "In1": "6 Te (4 at 3.33 and 2 at 3.40 Å) [InTe₆ octahedron, angles 77 to 103°]", "In2": "6 Te (4 at 3.34 and 2 at 3.40 Å) [InTe₆ octahedron, angles 77 to 101°]", "Te1": "1 Sc at 2.99 Å, 2 Y at 3.09 Å and 3 In (2 at 3.34 and 1 at 3.40 Å)", "Te2": "1 Sc at 2.96 Å, 2 Y at 3.07 and 3.08 Å and 3 In (1 at 3.33, 1 at 3.34 and 1 at 3.40 Å)"}, "lowest_mixture_of_other_formulas": [{"formula": "Y2Te3", "space_group": "Fddd", "share_of_atoms": 0.417, "formation_energy_eV_per_atom": -1.685, "structure_is_from": "the Materials Project"}, {"formula": "In4Te3", "space_group": "Pnnm", "share_of_atoms": 0.292, "formation_energy_eV_per_atom": -0.377, "structure_is_from": "the Materials Project"}, {"formula": "Sc2Te3", "space_group": "Fddd", "share_of_atoms": 0.208, "formation_energy_eV_per_atom": -1.442, "structure_is_from": "the Materials Project"}, {"formula": "In", "share_of_atoms": 0.083}], "energy_above_that_mixture_meV_per_atom": 24}, "notes_on_the_results": {"notes": ["The states at the Fermi level are averaged over about 0.1 eV. Its bands overlap so little that this average may be what gives it most of them, so they and the Sommerfeld coefficient are only rough.", "Through its 6 Te, Y shares edges with 3 Y, 3 Sc and 6 In, and corners with 6 In. Through its 6 Te, Sc shares edges with 6 Y and 6 In, and corners with 6 In. Through its 6 Te, each In shares edges with 4 Y, 2 Sc and 6 In, and corners with 4 Y and 2 Sc.", "The formation energy is relative to hcp Y (ferromagnetic in r²SCAN+rVV10, unlike the real metal; the moments lower that metal by about 40 meV per Y atom), hcp Sc (ferromagnetic in r²SCAN+rVV10, unlike the real metal; the moments lower that metal by about 40 meV per Sc atom), fcc In and trigonal Te.", "No lower state came from starting with parallel spins.", "It has no gap, as the valence and conduction bands overlap, by at least 0.19 eV.", "With spin–orbit coupling it has no gap, as the valence and conduction bands overlap by at least 0.25 eV. Without it there is none, as they overlap by at least 0.19 eV. The two overlaps come from different k-points, so a change in them needn't all be the coupling's.", "Its bands, in r²SCAN+rVV10, touch or overlap only slightly, and that functional can close a real gap."]}, "run_times": {"relaxation_and_ground_state": ["The learned potential PET-MAD, first guess at the structure, which DFT may not use (12 atoms): 11 s on 4 vCPUs (Intel Xeon).", "Our DFT code, r²SCAN+rVV10 single point (12 atoms, 3×3×3 k-mesh, spin-polarised): 20 s on 4 vCPUs (AMD EPYC).", "Our DFT code, r²SCAN+rVV10 single point, 4 runs (12 atoms): from 9 s (128 k-points) to 15 s (100 k-points, spin-polarised, light settings) on 16 vCPUs (AMD EPYC), summing to 45 s.", "Our DFT code, r²SCAN+rVV10 relaxation, 2 runs (12 atoms): 13 s (48 k-points, 6 steps) and 23 s (240 k-points, 3 steps) on 16 vCPUs (AMD EPYC).", "Our DFT code, r²SCAN+rVV10 single point with band energies, 2 runs (12 atoms, 135 k-points): 12 s (bands at 40 k-points) and 26 s (bands at 198 k-points) on 16 vCPUs (AMD EPYC).", "Our DFT code, r²SCAN+rVV10 single point with density of states (12 atoms, 48 k-points, 384-point k-mesh for the density of states): 14 s on 16 vCPUs (AMD EPYC).", "Our DFT code, r²SCAN+rVV10+SOC single point with density of states (12 atoms, 48 k-points, 384-point k-mesh for the density of states): 3.9 min on 16 vCPUs (AMD EPYC).", "Our DFT code, r²SCAN+rVV10+SOC single point with band energies (12 atoms, 48 k-points, bands at 10 k-points): 16 s on 16 vCPUs (AMD EPYC).", "Together these used 1.7 vCPU-hours."]}}